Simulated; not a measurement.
{"formula": "TiO2", "space_group": "P4_2/mnm", "property": "point defect", "of": {"defect": "Co on Ti's site"}, "method": {"name": "DD-RSH-CAM supercell at one k-point, with the atoms relaxed from where r²SCAN left them after a search in PBEsol, and corrected for its size", "program": "VASP 6.6.1, with our DFT code for the band gap and the permittivities, and pydefect 0.10.1 for the correction", "known_error": "Only four levels of V to Ni in semiconductors were checked, which were 0.5 eV from measured ones on average and up to 1.2; those tests had no relaxation in the hybrid. This method failed a later check on 3d metals on a host atom's site, though it would have passed without the cases in Ge. It missed 4 of 13 measured levels, and we allowed at most a fifth. With each missed one put at a band edge, it was off by 27% of the gap on average, and a guess of mid-gap by 28%. That leaves out 32 more, which it hadn't settled or hadn't been run for. Of the 8 in hosts other than Ge it missed 1, and was off by 19%, against that guess's 23%."}, "notes": ["Charges from +1 to −3 were calculated, in a supercell of 78 atoms whose images lie 9.7 Å apart. There, at one mean-value k-point, away from Γ, VASP relaxed 30 defect structures with PBEsol, and then, with r²SCAN, the best at each charge that the defect held. A relaxation stops, often at its first step in the second functional, once it is predicted to gain under 4 meV more in the first or 8 meV in the second, and that gain is counted. One that runs out of steps may have up to 50 meV left. The size correction (after Kumagai and Oba) uses a static permittivity of over 200.", "The remaining notes are on the crystal's structure and ground state.", "A real form can lie above another if it is made at high pressure or temperature. DFT can also misrank two forms, as r²SCAN puts rutile above anatase, and hcp Co above bcc.", "The gap in r²SCAN is typically 20 to 30% too narrow, by our tests."], "caution": "Some of these results are doubtful; see the notes after them.", "structure": {"cell": {"a": 4.597, "c": 2.954}, "sites": [["Ti", "2a", 0, 0, 0], ["O", "4f", 0.3046, 0.3046, 0]], "relaxed_in": "r²SCAN", "starting_structure": "a measured one from the Crystallography Open Database"}, "values": {"stable_charges": null, "transition_levels": null}, "ground_state": {"method": "r²SCAN", "program": "our DFT code", "energy_above_hull_meV_per_atom": 14, "magnetic_order": "none"}, "notes_on_the_results": {"notes": ["VASP then relaxed the perfect cell and five of the defect's structures in DD-RSH-CAM, on the same lattice. The perfect cell's atoms moved by up to 0.01 Å, which gained 0.06 eV, and the defect's structures were given the same moves beforehand. The valence-band top is the perfect cell's highest level, moved by r²SCAN's step from its k-point to the true top. The gap of 4.07 eV is DD-RSH-CAM's by our DFT code on r²SCAN's structure, plus the 0.02 eV by which relaxing widened it at the cell's k-point. DD-RSH-CAM's share of exact exchange falls from 100% at short range to 14% at long range, which is the inverse of the crystal's electronic permittivity, and is half way between at 0.3 Å. Where a band edge is made of d levels whose shell isn't full, DD-RSH-CAM's gap can be far too wide: by 1 to 3 eV in the monoxides from MnO to NiO (Liu et al., 2020, J. Phys.: Condens. Matter 32, 015502). In our tests it is 0.7 eV too wide in TiO₂, whose shell is empty, and in LiCoO₂, whose cobalt has no moment, it is 6.5 eV where HSE06 gives 4.2.", "With r²SCAN, VASP also ran the states that are stable or nearly so in a larger supercell, of 192 atoms whose images lie 13.0 Å apart, but at a charge of −3, a carrier that was held in the first cell didn't stay localised there. So they all keep the first cell's energies, of which that state's is less sure than usual.", "Its levels in DD-RSH-CAM aren't settled, since not every run finished soundly.", "Counting from the valence-band top, the study from r²SCAN's energies, in HSE06's gap of 3.4 eV, has (+1/0) at 0.56 eV; (0/−1) at 0.97 eV; (−1/−2) at 1.86 eV; (−2/−3) at 3.03 eV. That puts (+1/0) 2.83 eV, (0/−1) 2.41 eV, (−1/−2) 1.53 eV and (−2/−3) 0.36 eV below HSE06's conduction-band bottom.", "These further numbers aren't settled. By DD-RSH-CAM's own states, at 0, −1, −2 and −3, (0/−2) lies 0.50 eV above the valence-band top, and (−2/−3) lies 1.14 eV below the conduction-band bottom.", "This defect has settled charges or levels only in r²SCAN, so no other functional confirms them.", "Across a series of dopants on Ti's site in this crystal, r²SCAN, HSE06 and DD-RSH-CAM mostly agree on the trend of the levels that all three give as values. Among 10 dopants, 41 pairs of those levels have the same charges and lie at least 5% of the gap apart in some functional, and all three put 37 of these pairs in the same order. That leaves out any level that one of them doesn't settle, on which they may agree less. On whether a dopant can turn positive, negative, both or neither anywhere in the gap, they agree for 12 of the 13 whose stable charges all three give.", "The remaining notes are on the crystal's structure and ground state.", "The crystal lies 14 meV per atom above another structure of this formula, a measured one (COD 7206075) in space group I4_1/amd."]}, "run_times": {"this_property": ["Our DFT code, r²SCAN DFPT permittivity and Born charges with their ground state (6 atoms, 216 k-points, further k-points of its own for the field's response): 11 s on 4 vCPUs (AMD EPYC).", "Our DFT code, RPA@r²SCAN dielectric matrix at one q-point with its ground state (6 atoms, 8 k-points, 560 empty bands, 150 eV screening cutoff): 6 s on 4 vCPUs (AMD EPYC).", "Our DFT code, DD-RSH-CAM single point (6 atoms, 200 k-points): 11 s on 16 vCPUs (AMD EPYC).", "Our DFT code, DD-RSH-CAM's screened stand-in single point with band energies (6 atoms, 200 k-points, bands at 3 k-points): 23 s on 16 vCPUs (AMD EPYC).", "Our DFT code, r²SCAN single point (6 atoms, 144 k-points): 5 s on 4 vCPUs (AMD EPYC).", "Our DFT code, HSE06 single point with band energies (6 atoms, 200 k-points, bands at 3 k-points): 17 s on 16 vCPUs (AMD EPYC).", "Our DFT code, r²SCAN single point with band energies (6 atoms, 490 k-points, bands at 4 k-points): 9 s on 4 vCPUs (Intel Xeon).", "Our DFT code, r²SCAN DFPT Γ-point phonons, permittivity and Born charges with their ground state (6 atoms, 216 k-points, further k-points of its own for the field's response): 23 s on 4 vCPUs (AMD EPYC).", "Our DFT code, r²SCAN DFPT Γ-point phonons with their ground state (6 atoms, 882 k-points): 14 s on 16 vCPUs (AMD EPYC).", "pydefect, finite-size charge corrections, 41 runs: 2 to 3 s each on 4 vCPUs, summing to 85 s.", "Its runs, timed or not, include those on the perfect crystal, and the semilocal search for the defect's structures."]}}